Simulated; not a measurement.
{"formula": "NaSmSe2", "space_group": "R-3m", "property": "point defect", "of": {"defect": "Se vacancy"}, "method": {"name": "r²SCAN+rVV10 supercell at one k-point, searched from several starting structures in PBEsol, corrected for its size, and set against HSE06's band edges", "program": "VASP 6.6.1, with our DFT code for the band edges and the permittivity, and pydefect 0.10.1 for the correction", "known_error": "Seven anion vacancies' levels were 0.6 eV from measured ones on average; formation energies were 0.5 eV off for Schottky and Frenkel pairs, nearly all in halides, and a like calculation of neutral oxygen vacancies was 0.8 eV off."}, "notes": ["Charges from +2 to 0 were calculated, in a supercell of 48 atoms whose images lie 11.1 Å apart. There, at one mean-value k-point, away from Γ, VASP relaxed six defect structures with PBEsol, and then, with r²SCAN+rVV10, the best at each charge that the defect held. A relaxation stops, often at its first step in the second functional, once it is predicted to gain under 4 meV more in the first or 8 meV in the second, and that gain is counted. One that runs out of steps may have up to 50 meV left. The size correction (after Kumagai and Oba) uses a static permittivity of 9.2 to 16.2 by axis.", "The competing phases have Sm only as trivalent, so a real phase with another valence could raise the defect's least cost.", "The remaining notes are on the crystal's structure and ground state.", "Sm is calculated as trivalent, with its 4f electrons held in the core, so their moment and levels are left out. Its PAW file is pslibrary's, regenerated with an added f projector that was set by agreement with VASP.", "Sm's empty 4f level may really lie below the conduction band, and narrow the gap.", "The gap in r²SCAN+rVV10 is usually too narrow, unless a real 4f level lies inside it."], "caution": "Some of these results are doubtful; see the notes after them.", "structure": {"cell": {"a": 4.191, "c": 20.617}, "sites": [["Na", "3a", 0, 0, 0], ["Sm", "3b", 0, 0, 0.5], ["Se", "6c", 0, 0, 0.2458]], "relaxed_in": "r²SCAN+rVV10", "starting_structure": "a calculated one from the Materials Project"}, "values": {"host_band_gap_eV": 2.54, "stable_charges": [2, 1, 0], "further_charges_may_be_stable": true, "transition_levels": [{"charges": "+2/+1", "above_valence_band_eV": 1.57, "below_conduction_band_eV": 0.97}, {"charges": "+1/0", "above_valence_band_eV": null, "below_conduction_band_eV": null}], "formation_energy_with_fermi_level_at_valence_band_top_eV": {"+2": -2.38, "+1": -0.8, "0": 1.59}, "formation_energy_with_fermi_level_in_mid_gap_eV": 0.17, "growth_for_these_energies": {"favours_the_defect": "most", "chemical_potentials_from_elements_at_0_K_eV": {"Se": -3.44}, "in_equilibrium_with": ["solid Na₂Se from the Materials Project", "solid NaSm₃Se₄ from Alexandria"]}, "opposite_growth": {"chemical_potentials_from_elements_at_0_K_eV": {"Se": 0.0}, "in_equilibrium_with": ["elemental Se"], "adds_to_formation_energy_eV": 3.44}, "unpaired_electrons": {"+2": 0, "+1": 1, "0": 0}, "capture_of_a_carrier": {"charge_before": 1, "captures": "hole", "zero_phonon_line_eV": 1.57, "relaxation_energy_eV": 0.66, "mean_phonon_energy_meV": 17, "huang_rhys_factor": 38.8, "classical_barrier_to_nonradiative_capture_eV": 0.31, "emission_peak_if_radiative_eV": 0.91, "emission_width_at_300_K_eV": 0.44}}, "ground_state": {"method": "r²SCAN+rVV10", "program": "our DFT code", "energy_above_hull_meV_per_atom": 0, "magnetic_order_without_4f_moments": "none"}, "notes_on_the_results": {"notes": ["Aligned by the mean electrostatic potential, HSE06's valence-band top lies 0.27 eV below r²SCAN+rVV10's, and its conduction-band bottom 0.17 eV above r²SCAN+rVV10's, whose gap is 2.10 eV with the supercell's settings. The 4f electrons of Sm are held in the core, so any band edge, level or trapping that they would bring is left out. Unless it is said below, a deep level stays put while those edges move, so its depth changes by that edge's shift.", "It isn't clear whether one of its orbitals shifts with a band edge from r²SCAN to HSE06, which leaves its donor level and its acceptor level unsettled.", "At a charge of +2, its 3 nearest Sm (at first 2.92 Å away) move about 0.3 Å outwards, and its 3 nearest Na (at first 3.02 Å away) move about 0.25 Å outwards. At a charge of +1, with one unpaired electron and 66% of the atoms' spin on three Sm, its 3 nearest Sm (at first 2.92 Å away) move about 0.1 Å outwards, and its 3 nearest Na (at first 3.02 Å away) move about 0.1 Å outwards. At a charge of 0, its 3 nearest Sm (at first 2.92 Å away) move about 0.05 Å inwards, and its 3 nearest Na (at first 3.02 Å away) move about 0.05 Å inwards.", "At a charge of +1 the defect can capture a hole from the valence-band top, which frees 1.57 eV. The atoms then move, by 5.5 amu^½ Å in mass-weighted distance, and give 0.66 eV to phonons, so the emission peaks at 0.91 eV. Of that relaxation, 0.21 eV is the correction for the cell's size, mostly for the ions' polarisation beyond it. The motion and its forces are only those within the cell. By the forces that set off that motion, the phonons' mean energy is 17 meV, and so the Huang–Rhys factor is 39. That makes the band 0.25 eV wide at half its height in the cold, and 0.44 eV at 300 K. The two states' parabolas cross 0.31 eV up, which is the classical barrier to capture without light. Any error in HSE06's gap passes into these energies. Stiff modes rule the phonons' mean energy, so the Huang–Rhys factor is a lower bound. In our tests in GaN, this method's emission peaks were 0.15 to 0.9 eV too low.", "No run was made at a negative charge, since the search stops where PBEsol shows no level of the defect's own for more electrons, so such a state isn't ruled out.", "These numbers aren't settled, and are only for information. Counted from the valence-band top, the runs put the level (+1/0) at 2.39 eV.", "With the Fermi level less than 1.19 eV above the valence-band top its energy is below zero, so it would form until it had pushed the Fermi level back.", "HSE06 often makes so wide a gap too narrow, by a few tenths of an eV or, in the widest, by over 2 eV, so levels may lie further from one edge or both than is given, and one just inside the true gap may be missed. The edges' error also passes into the formation energies of charged states, and of those with a shallow or localised carrier.", "The remaining notes are on the crystal's structure and ground state.", "An estimate puts this formula's other structure higher. It rests on a stored DFT result in VASP's r²SCAN+rVV10, shifted by a fit to the scale of our DFT code's r²SCAN+rVV10. Only the shift depends on a structure that a learned potential relaxed."]}, "run_times": {"this_property": ["Our DFT code, r²SCAN single point, 2 runs (4 atoms): 6 s (108 k-points) and 8 s (392 k-points) on 4 vCPUs (AMD EPYC).", "Our DFT code, r²SCAN single point with band energies, 3 runs (4 atoms): from 5 s (196 k-points, bands at 4 k-points) to 9 s (108 k-points, bands at 68 k-points) on 4 vCPUs (AMD EPYC), summing to 20 s.", "Our DFT code, HSE06 single point with band energies (4 atoms, 108 k-points, bands at 1 k-point): 18 s on 16 vCPUs (AMD EPYC).", "Our DFT code, r²SCAN DFPT Γ-point phonons, permittivity and Born charges with their ground state (4 atoms, 196 k-points, 256-point k-mesh for the field's response in a reduced basis, 1,944-point k-mesh for the sum of the electric susceptibility): 4.8 min on 4 vCPUs (AMD EPYC).", "pydefect, finite-size charge corrections, 8 runs: 2 to 4 s each on 4 vCPUs, summing to 28 s.", "Its runs, timed or not, include those on the perfect crystal, and any on an element, but not those behind its hull of competing phases."]}}